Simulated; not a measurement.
{"formula": "Na2UF6", "space_group": "P321", "property": "effective masses", "method": {"name": "r²SCAN+U without spin–orbit coupling or phonons, as the bare bands' conductivity masses, averaged over each edge's carriers at 300 K", "program": "The DFT code and BoltzTraP2 26.3.1"}, "notes": ["A carrier's mass is the harmonic mean over directions.", "The distance to the next band is the least at one k-point, among the states within 0.1 eV of the edge.", "The masses are averaged over magnetic domains.", "The moments are held in their order, which a real crystal may have lost at 300 K. Another order, even of nearly the same energy, can halve or double a heavy mass.", "Values are capped at 50 mₑ. A heavier mass is only rough, and the interpolation's noise can make it far too light.", "These masses can depend strongly on the U, and with the same U two codes differed by a quarter in one of our tests. Real carriers in such a crystal may hop as small polarons, which are left out.", "In reality an actinide's 5f bands are much changed by spin–orbit coupling and by correlation, which are left out, so the figures for any edge that is made of them are only a rough guide.", "The remaining notes are on the crystal's structure and ground state.", "A real form can lie above another if it is made at high pressure or temperature. DFT can also misrank two forms, as r²SCAN puts rutile above anatase, and hcp Co above bcc.", "The ground state's moments on uranium are the spins alone, without the orbital moments that spin–orbit coupling brings. The real moments on uranium, and their order, may be quite different, or they may vanish.", "In our tests on UO₂, CeO₂ and CeF₃, the gap in r²SCAN+U was about 1 to 3 eV too narrow (against the measured gaps in Chen and Kaltsoyannis, J. Phys. Chem. C 126, 11426, 2022; Lukens et al., Chemical Science, 2023; and Itoh et al., Journal of Luminescence, 2009).", "With spin–orbit coupling a gap in r²SCAN+U is usually too narrow, so it needn't be nearer the real one than the gap without.", "r²SCAN+U can choose the wrong magnetic order, or give one to a crystal that really has none."], "caution": "Some of these results are doubtful; see the notes after them.", "structure": {"cell": {"a": 5.935, "c": 3.744}, "sites": [["Na", "2d", "1/3", "2/3", 0.4282], ["U", "1a", 0, 0, 0], ["F", "3e", 0.6241, 0, 0], ["F", "3f", 0.2526, 0, 0.5]], "relaxed_in": "r²SCAN+U (U = 1 eV on uranium)", "starting_structure": "a calculated one from the Materials Project"}, "values": {"electron_mass_mₑ": "over 50", "electron_masses_by_direction_mₑ": {"in the ab plane": "over 50", "along c": "over 50"}, "electron_density_of_states_mass_mₑ": 35, "effective_density_of_conduction_states_at_300_K_per_cm3": 5.2e+21, "distance_to_the_next_conduction_band_of_its_spin_eV": 0.1, "hole_mass_mₑ": "over 50", "hole_masses_by_direction_mₑ": {"in the ab plane": "over 50", "along c": "over 50"}, "hole_density_of_states_mass_mₑ": 41, "effective_density_of_valence_states_at_300_K_per_cm3": 6.5e+21, "distance_to_the_next_valence_band_of_its_spin_eV": 0.08}, "ground_state": {"method": "r²SCAN+U", "program": "dft", "energy_above_hull_meV_per_atom": 18, "magnetic_order": "antiferromagnetic"}, "notes_on_the_results": {"notes": ["Electrons: 290 mₑ in the ab plane and 17000 along c, with a harmonic mean of 440. Their density-of-states mass, with all bands and valleys, is 34.8 mₑ. At the edge's own wavevector, the next band of its spin lies 0.21 eV higher. Among the states within 0.1 eV of the edge, that vertical distance falls to about 0.10 eV.", "Holes: 1400 mₑ in the ab plane and 1300 along c, with a harmonic mean of 1400. Their density-of-states mass, with all bands and valleys, is 40.5 mₑ. At the edge's own wavevector, the next band of its spin lies 0.14 eV lower. Among the states within 0.1 eV of the edge, that vertical distance falls to about 0.08 eV.", "The gap of these bands, 1.81 eV, is well under HSE06's, 3.49, so their edges may be other states than the real ones, or have other shapes.", "The magnetic cell is twice as large as the crystal's primitive cell. That folds the bands, so the next band can be the same one, brought from another wavevector.", "The remaining notes are on the crystal's structure and ground state.", "The crystal lies 18 meV per atom above another structure of this formula, a measured one (COD 1001038) in space group P3.", "An order of the f orbitals strains the crystal by up to 0.7% and shifts atoms by up to 0.02 Å, which is averaged out in the structure that is given."], "on_the_method": {"known_error": "We have no test on magnets or on bands as narrow as its electrons' and holes', whose masses depend strongly on the functional and the U, and whose real carriers often hop as small polarons."}}, "run_times": {"this_property": ["r²SCAN+U single point with band energies, 4 runs (18 atoms, 160 k-points, spin-polarised): from 38 s (bands at 36 k-points) to 1.8 min (bands at 320 k-points) on 16 vCPUs (AMD EPYC), summing to 4.8 min.", "BoltzTraP2, band interpolation and Boltzmann transport (18 atoms, 8 bands, 69 irreducible k-points): 6 s on 4 vCPUs (AMD EPYC).", "Together these used 77 vCPU-minutes."]}}